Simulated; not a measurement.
{"formula": "Ta2NbAu", "space_group": "P4/mmm", "property": "electric field gradients and quadrupole couplings", "method": {"name": "r²SCAN", "program": "dft", "known_error": "These runs use's own PAW data, which differ from the ground state's."}, "notes": ["The gradients are for atoms at rest. Vzz is the tensor's principal value of largest size. A coupling is the size of eQVzz/h, for the isotope's tabulated quadrupole moment Q (Stone, IAEA, INDC(NDS)-0833, 2021).", "Spin–orbit coupling is left out, which can move the gradients at and beside Ta and Au. In our tests it moved some heavy elements' by next to nothing, and Bi's in Bi₂Se₃ by over half."], "caution": "Some of these results are doubtful; see the notes after them.", "structure": {"cell": {"a": 3.374, "c": 6.236}, "sites": [["Ta", "2g", 0, 0, 0.2398], ["Nb", "1c", 0.5, 0.5, 0], ["Au", "1d", 0.5, 0.5, 0.5]], "relaxed_in": "r²SCAN", "starting_structure": "a calculated one from the Alexandria database"}, "values": {"sites": {"Ta": {"Vzz_1e21_V_per_m2": 8.16, "asymmetry": 0.0, "isotope": "181Ta", "quadrupole_coupling_size_MHz": 626, "highest_NQR_line_MHz": 134}, "Nb": {"Vzz_1e21_V_per_m2": 8.5, "asymmetry": 0.0, "isotope": "93Nb", "quadrupole_coupling_size_MHz": 65.7, "highest_NQR_line_MHz": 11.0}, "Au": {"Vzz_1e21_V_per_m2": -19.6, "asymmetry": 0.0, "Vzz_axis": "along c (towards a neighbouring Nb)", "isotope": "197Au", "quadrupole_coupling_size_MHz": 259, "highest_NQR_line_MHz": 129}}}, "ground_state": {"method": "r²SCAN", "program": "dft", "energy_above_hull_meV_per_atom": 67, "magnetic_order": "none"}, "notes_on_the_results": {"notes": ["By Löwdin's projections in the DFT code, Au's d orbitals hold 9.47 electrons, and dxy + dx²−y² − (dxz + dyz)/2 − dz² is +0.04, with z along the axis of Vzz. These counts move charge from anions to cations, so they compare only between sites with like neighbours, and to about 0.03 electron. A positive imbalance makes Vzz more positive, but uneven p orbitals, which aren't counted, often outweigh it.", "The gradient at Au is less sure than the known error says. Those of linear gold(I) were 11 to 38% too small, and those of square-planar gold(III) up to 1.9 mm/s off, most of all where the measured one is near zero.", "At Ta and Nb, a coarser mesh of k-points may change the gradient by up to a quarter, or by 0.04 × 10²¹ V/m² where it is small."]}, "run_times": {"this_property": ["r²SCAN single point with electric field gradients (4 atoms, 13,824 k-points): 2.8 min on 4 vCPUs (Intel Xeon).", "r²SCAN single point with electric field gradients on a coarser k-mesh as a check (4 atoms, 5,202 k-points): 27 s on 4 vCPUs (Intel Xeon).", "r²SCAN single point (4 atoms, 3,072 k-points): 17 s on 4 vCPUs (AMD EPYC).", "Together these used 14 vCPU-minutes."]}}